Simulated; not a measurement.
{"formula": "ScCo3Si7", "space_group": "R-3c", "property": "plasma frequency and Fermi velocity", "method": {"name": "r²SCAN", "program": "The DFT code and BoltzTraP2 26.3.1", "known_error": "In our tests on 28 metals, its plasma frequencies missed the measured ones by 13% in the median and were mostly too high, most of all in the magnets Fe and FeSn, at 1.7 and 2.6 times the measured."}, "notes": ["BoltzTraP2 interpolated the bands from 231 irreducible k-points. The sums over the Fermi surface are at 300 K, without spin–orbit coupling. The plasma frequency is Drude's, unscreened. All electrons are taken to have one mean free path λ, which isn't calculated. Correlations that make electrons heavier are left out.", "The remaining notes are on the crystal's structure and ground state.", "r²SCAN puts the magnetic metals Cr, Fe and Co too low in energy beside many of their compounds, so one that has been made can seem unstable, most of all where that element is among its competing phases."], "structure": {"cell": {"a": 7.188, "c": 18.761}, "sites": [["Sc", "6b", 0, 0, 0], ["Co", "18e", 0.3227, 0, 0.25], ["Si", "6a", 0, 0, 0.25], ["Si", "36f", 0.0127, 0.2102, 0.1367]], "relaxed_in": "r²SCAN", "starting_structure": "a calculated one from the Alexandria database"}, "values": {"plasma_frequency_eV": 1.96, "rms_fermi_velocity_1e5_m_per_s": 3.35, "resistivity_times_mean_free_path_1e-16_ohm_m2": 50.5, "lowest_plasma_frequency_eV": 1.45, "highest_plasma_frequency_eV": 2.18, "resistivity_times_mean_free_path_along_best_axis_1e-16_ohm_m2": 41.3, "resistivity_times_mean_free_path_along_worst_axis_1e-16_ohm_m2": 91.5}, "ground_state": {"method": "r²SCAN", "program": "dft", "energy_above_hull_meV_per_atom": 35, "magnetic_order": "none"}, "notes_on_the_results": {"notes": ["The plasma frequency is 2.18 eV in the ab plane and 1.45 along c, with a root mean square of 1.96. On their own k-mesh, these sums have 0.17 states per eV and atom at the Fermi level.", "The resistivity times λ is 41.3 × 10⁻¹⁶ Ω m² in the ab plane and 91.5 along c, with a harmonic mean of 50.5."]}, "run_times": {"this_property": ["r²SCAN single point with band energies, 5 runs (22 atoms, 196 k-points): from 12 s (bands at 40 k-points) to 41 s (bands at 320 k-points) on 16 vCPUs (AMD EPYC), summing to 2.2 min.", "BoltzTraP2, band interpolation and Boltzmann transport, 3 runs (22 atoms, 6 bands): from 3 s (40 irreducible k-points) to 3 s (231 irreducible k-points) on 4 vCPUs (AMD EPYC), summing to 9 s.", "Together these used 35 vCPU-minutes."]}}